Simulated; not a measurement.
{"formula": "C14H15O2Cl", "space_group": "P2_1", "property": "a calculation that gave no result", "of": {"calculation": "a switching path"}, "method": {"name": "a switching path, for the crystal as relaxed in r²SCAN+rVV10", "program": "The DFT code for the ground state"}, "notes": ["The remaining notes are on the crystal's structure and ground state.", "In a crystal of molecules, the gap in r²SCAN+rVV10 was typically 35 to 45% narrower than by G₀W₀ in our tests."], "structure": {"cell": {"a": 6.434, "b": 6.304, "c": 14.415, "beta": 96.24}, "sites": [["C", "2a", 0.014, -0.0055, 0.1441], ["C", "2a", 0.0185, 0.8932, 0.3151], ["C", "2a", 0.0168, 0.1495, 0.6876], ["C", "2a", 0.0292, 0.5692, 0.4125], ["C", "2a", 0.0776, 0.5, 0.7725], ["C", "2a", 0.0892, 0.5734, 0.9384], ["C", "2a", 0.1329, 0.5386, 0.2524], ["C", "2a", 0.2457, 0.6368, 0.4501], ["C", "2a", 0.253, 0.9379, 0.3416], ["C", "2a", 0.2719, 0.5992, 0.7727], ["C", "2a", 0.2866, 0.661, 0.9369], ["C", "2a", 0.3611, 0.5795, 0.2939], ["C", "2a", 0.3669, 0.7324, 0.3776], ["C", "2a", 0.3773, 0.6806, 0.8542], ["H", "2a", 0.0259, 0.3953, 0.4151], ["H", "2a", 0.0187, 0.5625, 1.0032], ["H", "2a", 0.0614, 0.4544, 0.6271], ["H", "2a", 0.0819, 0.1259, 0.5407], ["H", "2a", 0.0994, 0.3691, 0.2514], ["H", "2a", 0.1064, 0.5933, 0.1802], ["H", "2a", 0.1674, 0.9255, 0.1418], ["H", "2a", 0.1789, 0.1154, 0.7144], ["H", "2a", 0.3262, 0.9851, 0.2792], ["H", "2a", 0.3406, 0.6122, 0.7075], ["H", "2a", 0.4205, 0.1221, 0.4301], ["H", "2a", 0.4395, 0.4315, 0.3162], ["H", "2a", 0.4514, 0.652, 0.2421], ["H", "2a", 0.4731, 0.2689, 0.5933], ["H", "2a", 0.5298, 0.754, 0.8545], ["O", "2a", 0.2717, 0.1035, 0.4081], ["O", "2a", 0.3135, 0.6174, 0.5326], ["Cl", "2a", 0.4297, 0.7348, 0.041]], "relaxed_in": "r²SCAN+rVV10", "starting_structure": "a measured one from the Crystallography Open Database"}, "ground_state": {"method": "r²SCAN+rVV10", "program": "dft", "energy_above_hull_meV_per_atom": 166, "magnetic_order": "none"}, "notes_on_the_results": {"notes": ["The polarisation would be the change from a reference, a non-polar structure halfway to the reversed crystal, and each near one that DFT was given couldn't be relaxed, or changed too far as it relaxed. The search went on to far references, which take a large shear, or a shift of over 1.2 Å for some atom or 0.56 Å as a root mean square. A far one, in space group P2_1/m, lies 287 meV per atom above the crystal. It gives no polarisation, since it has no gap, or one under 0.15 eV, in r²SCAN+rVV10 (whose gaps are usually too narrow). Of five far references that were found, DFT was given only the two that a learned potential, PET-OMat, chose after relaxing each itself. No value here is the potential's."]}, "run_times": {"this_calculation": ["r²SCAN+rVV10 relaxation, unconverged, 2 runs (64 atoms, 18 k-points, 30 steps): 48 s to 2.0 min each on 16 vCPUs.", "r²SCAN+rVV10 relaxation, 7 runs (64 atoms): from 13 s (18 k-points, 2 steps) to 2.4 min (72 k-points, 10 steps) on 16 vCPUs, summing to 5.8 min.", "The learned potential PET-OMat, screening of polarisation-switching paths (64 atoms, 5 paths): 3.3 min on 4 vCPUs (AMD EPYC).", "Together these used 2.5 vCPU-hours."]}}